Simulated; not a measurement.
{"formula": "LaTiGe", "space_group": "P4/nmm", "property": "vacancy", "of": {"defect": "Ti vacancy", "charge": 0}, "method": {"name": "r²SCAN supercell, relaxed in a fixed cell", "program": "dft", "known_error": "In 25 pure metals the vacancy's energy was 0.3 eV from the measured one on average and up to 1.1 eV off; no alloy or metallic compound was checked, and of magnetic compounds only two oxides, whose O vacancies were 0.3 and 0.9 eV too high."}, "notes": ["It is in an antiferromagnetic supercell of 48 atoms that repeats every 10.2 Å.", "The remaining notes are on the crystal's structure and ground state.", "r²SCAN can give a metal moments that are too large, or that the real one lacks, and can choose the wrong order."], "caution": "Some of these results are doubtful; see the notes after them.", "structure": {"origin_choice": 2, "cell": {"a": 4.154, "c": 8.293}, "sites": [["La", "2c", 0.25, 0.25, 0.3486], ["Ti", "2a", 0.75, 0.25, 0], ["Ge", "2c", 0.25, 0.25, 0.7882]], "relaxed_in": "r²SCAN", "starting_structure": "a calculated one from the Materials Project"}, "values": {"formation_energy_with_its_atom_put_in_its_element_eV": 2.02, "the_same_with_no_atom_moved_eV": 2.16, "element_as": "ω-Ti (space group P6/mmm, lower in r²SCAN than its usual form)", "change_of_net_moment_muB": 1.8}, "ground_state": {"method": "r²SCAN", "program": "dft", "energy_above_hull_meV_per_atom": 6, "magnetic_order": "antiferromagnetic"}, "notes_on_the_results": {"notes": ["Relaxing moves the nearest atoms: 4 Ge by 0.05 Å outwards on average; 4 Ti by 0.01 Å inwards on average.", "A learned potential (PET-OMat) gave DFT its first guess, and found no other low minimum by pushing the atoms around this vacancy.", "The crystal lies above a mixture that has elemental Ti, so Ti's chemical potential in it may be above the element's, which would raise the energy by as much.", "The remaining notes are on the crystal's structure and ground state.", "In its magnetic order, a distortion shifts atoms by up to 0.04 Å, which is averaged out in the structure that is given."]}, "run_times": {"this_property": ["The learned potential PET-OMat, relaxations of a supercell with a vacancy (47 atoms, 1 defect position): 34 s on 16 vCPUs (AMD EPYC).", "r²SCAN relaxation in a fixed cell, 2 runs (16 k-points, spin-polarised, 5 steps): 1.8 min (48 atoms) and 2.6 min (47 atoms) on 16 vCPUs (AMD EPYC).", "r²SCAN single point, 4 runs (spin-polarised): from 18 s (24 atoms, 32 k-points) to 10 min (47 atoms, 128 k-points) on 16 vCPUs (AMD EPYC), summing to 14 min.", "Together these used 5.0 vCPU-hours.", "Its runs, timed or not, include those on the perfect crystal, but not any shared ones behind its element's energy."]}}